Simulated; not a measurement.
{"formula": "Co2PdGe2", "space_group": "P4/mbm", "property": "magnetic ground state among collinear orders", "method": {"name": "r²SCAN", "program": "dft", "known_error": "On metals of V to Ni other than oxides and halides in our tests, it told rightly whether a magnet has a net moment or is an antiferromagnet in 82 of 96, made strong magnets' net moments 14% too large on average, and gave moments to 13 of 22 that have no magnetic order. Its competing phases and elements may have used any of our builds. Put on one zero, their energies agreed within 0.13 meV per atom in nine of ten, but about one magnetic run in fifty ended in another state."}, "notes": ["The moments are spins alone, and a site's is that within a sphere whose radius is about 0.4 of its atom's shortest bond.", "r²SCAN puts the magnetic metals Cr, Fe and Co too low in energy beside many of their compounds, so one that has been made can seem unstable, most of all where that element is among its competing phases.", "Plain r²SCAN's moments in the antiferromagnetic metals that we tested were about right where the measured ones are large, but 1 to 2 μB too high where those are about 2 μB or less. Plain r²SCAN also gives moments, small or large, to many metals that have no magnetic order."], "caution": "Some of these results are doubtful; see the notes after them.", "values": {"magnetic_order": "antiferromagnetic", "kind_of_order_is_decided_in_this_method": true, "net_moment_μB_per_formula_unit": 0.0, "site_moments_μB": {"Co": [0.63, -0.63]}, "list_of_orders": [{"order": "the ground state's order (spins opposed in none of the Co–Co pairs at 2.67 Å, all at 3.73 Å and none at 5.28 Å)", "energy_meV_per_magnetic_atom": -15.1}, {"order": "spins opposed in all of the Co–Co pairs at 2.67 Å, half at 3.73 Å and none at 5.28 Å", "energy_meV_per_magnetic_atom": -12.7}, {"order": "spins opposed in all of the Co–Co pairs at 2.67 Å, half at 3.73 Å and all at 5.28 Å (0.5 μB on Co)", "energy_meV_per_magnetic_atom": -7.8}, {"order": "parallel spins (0.1 μB on Co)", "energy_meV_per_magnetic_atom": 0}]}, "structure": {"cell": {"a": 6.799, "c": 2.756}, "sites": [["Co", "4g", 0.1401, 0.6401, 0], ["Pd", "2b", 0, 0, 0.5], ["Ge", "4h", 0.3458, 0.8458, 0.5]], "relaxed_in": "r²SCAN", "starting_structure": "a calculated one from the Alexandria database"}, "ground_state": {"method": "r²SCAN", "program": "dft", "energy_above_hull_meV_per_atom": 141}, "notes_on_the_results": {"notes": ["By their coarse meshes of k-points, the list's energies can be several meV off.", "Spins are parallel out to 2.76 Å, and opposed in all of the Co–Co pairs at 3.71 Å and in none at 3.85 Å. The spins form (100) layers 1.5 to 1.9 Å apart, two up and two down.", "This is the lowest state found from 13 collinear starts. The list's distances and energies, per Co, are from rougher runs with fewer k-points, on the structure relaxed from parallel spins. With the two compared states relaxed and with the full k-points, this state lies 17.8 meV per Co below the state without moments."]}}